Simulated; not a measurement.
{"formula": "Rb2CePu2S6", "space_group": "C2/m", "property": "magnetic ground state among collinear orders", "method": {"name": "r²SCAN+rVV10", "program": "dft", "known_error": "On compounds of Ce, Yb and the actinides in our tests, it told rightly whether a magnet has a net moment or is an antiferromagnet in 29 of 41, and gave moments to 30 of 43 that have no magnetic order."}, "notes": ["The moments are spins alone, and a site's is that within a sphere whose radius is about 0.4 of its atom's shortest bond.", "A label such as S1 counts that element's sites, in the structure's order.", "The values with spin–orbit coupling rest on a further run, with no atom moved and the spins started along c. All the others leave it out. A small change in Ce's spin doesn't show that the coupling matters little.", "The polarisation is averaged over about 0.1 eV.", "r²SCAN leaves the 4f electron of trivalent Ce at the Fermi level, which can make an insulator a metal. A partly filled 4f shell has several states in r²SCAN, and a calculation can end in one that is up to 0.1 eV per atom above the lowest.", "A partly filled 5f shell has several states in r²SCAN, and a calculation can end in one that is up to 0.1 eV per atom above the lowest, with another gap and another ranking of the magnetic orders.", "The moments on plutonium are the spins alone, without the orbital moment, which opposes the spin and is usually as large or larger. The real moments on plutonium, and their order, may be quite different, or they may vanish. With five 5f electrons plutonium's real moment is about 1 μB at most, and with six it is zero, so a larger spin here doesn't mean a larger real moment.", "r²SCAN+rVV10 can give a metal moments that are too large, or that the real one lacks, and can choose the wrong order.", "The moment on Ce is the spin alone, without the orbital moment, which opposes the spin and is usually larger."], "caution": "Some of these results are doubtful; see the notes after them.", "values": {"magnetic_order": "ferromagnetic", "kind_of_order_is_decided_in_this_method": false, "net_moment_μB_per_formula_unit": 10.0, "magnetisation_T": 0.35, "site_moments_μB": {"Ce": 0.71, "Pu": [4.62, 4.39], "S1": -0.07, "S2": -0.07}, "spin_polarisation_at_fermi_level_percent": 100, "whole_band_gap_of_the_insulating_spin_eV": 2.93, "with_spin_orbit": {"sizes_of_spin_moments_μB": {"Ce": 0.72, "Pu": 4.3}, "net_spin_moment_μB_per_formula_unit": 9.68}, "without_it_on_the_same_k_points": {"sizes_of_spin_moments_μB": {"Ce": 0.71, "Pu": {"from": 4.44, "to": 4.55}}, "net_spin_moment_μB_per_formula_unit": 10.0}, "list_of_orders_from_another_structure_or_filling": [{"order": "spins opposed in all of the Pu–Pu pairs at 4.08 Å, half at 4.13 Å, none of the Ce–Ce pairs at 8.02 Å and none of the Ce–Pu pairs at 4.12 Å", "energy_meV_per_magnetic_atom": -8.2}, {"order": "spins opposed in all of the Pu–Pu pairs at 4.08 Å, half at 4.13 Å, none of the Ce–Ce pairs at 8.02 Å and all of the Ce–Pu pairs at 4.12 Å", "energy_meV_per_magnetic_atom": -7.7}, {"order": "spins opposed in none of the Pu–Pu pairs at 4.08 Å, none at 4.13 Å, all of the Ce–Ce pairs at 8.02 Å and none of the Ce–Pu pairs at 4.12 Å", "energy_meV_per_magnetic_atom": -0.2}, {"order": "parallel spins", "energy_meV_per_magnetic_atom": 0}, {"order": "Ce opposed to Pu (spins opposed in none of the Pu–Pu pairs at 4.08 Å, none at 4.13 Å, none of the Ce–Ce pairs at 8.02 Å and all of the Ce–Pu pairs at 4.12 Å)", "energy_meV_per_magnetic_atom": 22}]}, "structure": {"cell": {"a": 7.125, "b": 12.309, "c": 8.028, "beta": 106.83}, "sites": [["Rb", "4g", 0, 0.1668, 0], ["Ce", "2c", 0, 0, 0.5], ["Pu", "4h", 0, 0.3345, 0.5], ["S", "4i", 0.2713, 0, 0.31], ["S", "8j", 0.2295, 0.1701, 0.6881]], "relaxed_in": "r²SCAN+rVV10", "starting_structure": "a calculated one from the Alexandria database"}, "ground_state": {"method": "r²SCAN+rVV10", "program": "dft", "energy_above_hull_meV_per_atom": 19}, "notes_on_the_results": {"notes": ["By their coarse meshes of k-points, the list's energies can be several meV off.", "The runs in the list of orders had another structure, spin state or filling of the orbitals than the ground state, so their energies don't measure the coupling of its spins.", "The magnetic order is undecided, since no other order was obtained on this structure. The values are for the one that reached it.", "This is the lowest state found from 14 collinear starts. The list's distances and energies, per Ce or Pu atom, are from rougher runs with fewer k-points, on the structure to which parallel spins first relaxed. With the two compared states relaxed and with the full k-points, the lowest of them no longer lies lower. The list leaves out further states, from +0.5 up.", "Parallel spins gain 29 meV per Ce or Pu atom by a distortion that changes the crystal's symmetry, to which an opposed start led. Much of that gain may come from another filling of the f orbitals, and not from the atoms' moves. No other order was obtained there, so none is compared with it.", "A distortion to a lower symmetry shifts atoms by up to 0.03 Å, which is averaged out in the structure that is given. Before that averaging, half of Pu has 6 S (4 at 2.78 and 2 at 2.80 Å) and half has 6 S (2 at 2.74, 2 at 2.75 and 2 at 2.76 Å).", "The ground state's Fermi level lies less than 0.1 eV below a gap of about 0.3 eV, with 1 hole between them for every 11 atoms. It is a half-metal, with its gap in the minority spin. r²SCAN puts the filled 5f levels of plutonium too high and the empty ones too low, which can close a gap, and then makes its magnetic order and spin polarisation unreliable.", "Spin–orbit coupling takes the ground state's density of states at the Fermi level from 0.92 to 1.29 per eV per atom. So large a change may come from a sharp peak, and is then unreliable."]}}